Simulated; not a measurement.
{"formula": "CuHg2GaTe4", "space_group": "I-42m", "property": "piezoelectric response", "method": {"name": "r²SCAN+rVV10, from the Berry phases and stresses of strained cells, the Born charges and the vibrations at Γ, at 0 K, with the response to a field in r²SCAN", "program": "dft", "known_error": "In our tests of r²SCAN on three crystals like wurtzite, d₃₃ was 2 to 20% from the measured one, and a soft crystal's coefficients, or those whose electrons' and atoms' parts largely cancel, can be much further off."}, "notes": ["The values leave out spin–orbit coupling.", "The remaining notes are on the crystal's structure and ground state.", "r²SCAN+rVV10 puts Cu's and Ag's filled d levels too high, so such a compound's gap is typically 0.6 to 1.1 eV too narrow, and can close."], "caution": "Some of these results are doubtful; see the notes after them.", "structure": {"cell": {"a": 6.214, "c": 12.686}, "sites": [["Cu", "2a", 0, 0, 0], ["Hg", "4d", 0, 0.5, 0.25], ["Ga", "2b", 0, 0, 0.5], ["Te", "8i", 0.245, 0.245, 0.1117]], "relaxed_in": "r²SCAN+rVV10", "starting_structure": "a calculated one, made by putting other elements into a structure from the Materials Project or the Crystallography Open Database and relaxing it with the learned potential PET-OMat"}, "values": {"largest_longitudinal_e_C_per_m2": null, "largest_longitudinal_d_pC_per_N": null, "largest_shear_d_pC_per_N": null, "size_of_hydrostatic_d_pC_per_N": null, "largest_longitudinal_g_mV_m_per_N": null, "largest_thickness_coupling_k2_percent": null, "largest_shear_thickness_coupling_k2_percent": null, "largest_clamped_film_e31f_C_per_m2": null, "largest_harvesting_figure_GPa": null, "e_C_per_m2": null, "d_pC_per_N": null}, "ground_state": {"method": "r²SCAN+rVV10", "program": "dft", "energy_above_hull_meV_per_atom": 13, "magnetic_order": "none"}, "notes_on_the_results": {"notes": ["No reliable coefficients were found. A strained cell's Berry phase couldn't be found, as happens where a gap nearly closes.", "Its numbers would have been too unsure to count in any case. In r²SCAN+rVV10 the gap is only 0.08 eV, which is too small for us to rely on the response to a field.", "The remaining notes are on the crystal's structure and ground state.", "Another structure of this formula, one from Alexandria in space group I-4, lies 13 meV per atom below the crystal."]}, "run_times": {"this_property": ["r²SCAN+rVV10 finite-difference Γ-point phonons with their ground state (8 atoms, 147 k-points): 79 s on 16 vCPUs (AMD EPYC).", "r²SCAN DFPT permittivity and Born charges with their ground state (8 atoms, 147 k-points, 245-point k-mesh for the density and further k-points of its own for the field's response): 97 s on 16 vCPUs (AMD EPYC).", "r²SCAN+rVV10 single point with Berry-phase polarisation, 3 runs (8 atoms, 8×8×8 k-mesh): 66 s to 2.4 min each on 16 vCPUs (AMD EPYC), summing to 5.4 min.", "r²SCAN+rVV10 single point with Berry-phase polarisation, stopped by an error, 2 runs (8 atoms, 8×8×8 k-mesh): 74 s to 1.7 min each on 16 vCPUs (AMD EPYC).", "Together these used 3.0 vCPU-hours."]}}